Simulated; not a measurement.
{"formula": "GaS", "space_group": "R-3m", "property": "point defect", "of": {"defect": "Br on S's site"}, "method": {"name": "HSE06 supercell at one k-point, with the atoms held where r²SCAN+rVV10 left them after a search in PBEsol, and corrected for its size", "program": "VASP 6.6.1, with our DFT code for the band gap and the permittivities, and pydefect 0.10.1 for the correction", "known_error": "Twenty donors' levels were 0.13 eV from measured ones on average, but the eight deeper than 0.1 eV were 0.3 off and the worst 1.2."}, "notes": ["Charges from +1 to −3 were calculated, in a supercell of 48 atoms whose images lie 10.8 Å apart. There, at one mean-value k-point, away from Γ, VASP relaxed 15 defect structures with PBEsol, and then, with r²SCAN+rVV10, the best at each charge that the defect held. A relaxation stops, often at its first step in the second functional, once it is predicted to gain under 4 meV more in the first or 8 meV in the second, and that gain is counted. One that runs out of steps may have up to 50 meV left. The size correction (after Kumagai and Oba) uses a static permittivity of 5.4 to 9.5 by axis.", "Only the nearest neighbours are listed, so longer bonds may be left out.", "The remaining notes are on the crystal's structure and ground state.", "A real form can lie above another if it is made at high pressure or temperature. DFT can also misrank two forms, as r²SCAN puts rutile above anatase, and hcp Co above bcc.", "The gap in r²SCAN+rVV10 is typically 20 to 30% too narrow, by our tests."], "caution": "Some of these results are doubtful; see the notes after them.", "structure": {"cell": {"a": 3.588, "c": 23.256}, "sites": [["Ga", "6c", 0, 0, 0.0523], ["S", "6c", 0, 0, 0.2351]], "relaxed_in": "r²SCAN+rVV10", "starting_structure": "a calculated one from the Materials Project"}, "values": {"host_band_gap_eV": 2.42, "stable_charges": [1, -1], "further_charges_may_be_stable": true, "transition_levels": [{"charges": "+1/-1", "above_valence_band_eV": 1.84, "below_conduction_band_eV": 0.58}]}, "ground_state": {"method": "r²SCAN+rVV10", "program": "our DFT code", "energy_above_hull_meV_per_atom": 6, "magnetic_order": "none"}, "notes_on_the_results": {"notes": ["VASP then ran HSE06 on five of the defect's structures and on the perfect cell, with the atoms held. Those are the states that were stable in r²SCAN or might become so, and the hybrid hasn't tested any other charge. The valence-band top is the perfect cell's highest level, moved by r²SCAN's step from its k-point to the true top, and the gap of 2.4 eV is HSE06's by our DFT code.", "As the Fermi level rises through the gap, the defect's charge goes from +1 to −1. (+1/−1) lies 1.84 eV above the valence-band top and 0.58 eV below the conduction-band bottom. It takes more than one electron at once, but there the charge 0 lies 0.09 eV higher, so near that a negative U isn't shown.", "Counting from the valence-band top, the study from r²SCAN+rVV10's energies, in the same gap, has (+1/−1) at 1.74 eV.", "At a charge of +1, it has 3 Ga at 2.58 Å, where S had 3 Ga at 2.33 Å. At a charge of −1, it has 2 Ga at 2.42 to 2.81 Å, where S had 3 Ga at 2.33 Å (of which 1 Ga is now 3.04 Å away), and lies 0.9 Å off the site.", "HSE06 often makes so wide a gap too narrow, by a few tenths of an eV or, in the widest, by over 2 eV, so levels may lie further from one edge or both than is given, and one just inside the true gap may be missed.", "The remaining notes are on the crystal's structure and ground state.", "The crystal lies 6 meV per atom above another structure of this formula, a measured one (COD 9008966) in space group P6_3/mmc."]}, "run_times": {"this_property": ["Our DFT code, r²SCAN single point, 2 runs (4 atoms): 3 s (100 k-points) and 9 s (512 k-points) on 4 vCPUs (Intel Xeon).", "Our DFT code, r²SCAN single point with band energies, 3 runs (4 atoms): from 3 s (100 k-points, bands at 25 k-points) to 5 s (100 k-points, bands at 94 k-points) on 4 vCPUs, summing to 11 s.", "Our DFT code, HSE06 single point with band energies (4 atoms, 100 k-points, bands at 2 k-points): 8 s on 16 vCPUs (AMD EPYC).", "Our DFT code, r²SCAN DFPT Γ-point phonons, permittivity and Born charges with their ground state (4 atoms, 242 k-points, 512-point k-mesh for the density and further k-points of its own for the field's response): 44 s on 4 vCPUs (Intel Xeon 6975P-C).", "pydefect, finite-size charge corrections, 20 runs: 2 to 4 s each on 4 vCPUs, summing to 57 s.", "Its runs, timed or not, include those on the perfect crystal, and the semilocal search for the defect's structures."]}}